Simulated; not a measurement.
{"series": "Ions by the loss of F from HfFₙ(NMe2), in the gas", "what_changes": "the number of F ligands, n", "about": "These values are gathered from the members' own records, and the series may have further members that aren't given here. A pair of members is compared in the methods that have both. The methods disagree on it if two put it in opposite orders, each by more than any stated margin, and it's otherwise too close to tell if one is within that margin. Signs are counted likewise. A percentage is null where the mean size is within the margin. Agreement between methods doesn't show that they're right.", "quantities": [{"quantity": "the threshold at 0 K of dissociative attachment, with the electron on what is lost, in eV", "methods_and_checks": ["A threshold is the least energy that an electron has to bring for the parts at rest, with no barrier or resonance calculated, and a negative one means that the step gives out energy. Single points in PySCF, in a triple-zeta basis with diffuse functions (quadruple zeta for CCSD(T)), on ωB97X-D3(BJ) structures, with a shared spin–orbit shift and, unless the value is vertical, zero-point energy. A member may never have been made. Each ion has the lowest form that any start reached. Other isomers weren't searched for, and may lie lower. Thresholds of attachment aren't checked against measurements."], "members": [{"member": "e⁻ + HfF(NMe2) → Hf(NMe2) + F⁻", "ωB97M-V": 3.48, "PBE0-D3(BJ)": 3.47, "r²SCAN-D4": 3.44, "B2GP-PLYP-D3(BJ)": 3.51, "CCSD(T)": 3.57}, {"member": "e⁻ + HfF2(NMe2) → HfF(NMe2) + F⁻", "ωB97M-V": 3.35, "PBE0-D3(BJ)": 3.57, "r²SCAN-D4": 3.93, "B2GP-PLYP-D3(BJ)": 3.39, "CCSD(T)": 3.28}, {"member": "e⁻ + HfF3(NMe2) → HfF2(NMe2) + F⁻", "ωB97M-V": 3.57, "PBE0-D3(BJ)": 3.48, "r²SCAN-D4": 3.54, "B2GP-PLYP-D3(BJ)": 3.52, "CCSD(T)": 3.55}], "agreement": {"margin": 0.05, "all methods": {"on_each_member's_sign": {"agree": 3, "disagree": 0}, "on_each_pair's_order": {"agree": 0, "disagree": 2, "too_close_to_tell": 1}}, "PBE0-D3(BJ) against ωB97M-V": {"on_each_member's_sign": {"agree": 3, "disagree": 0}, "on_each_pair's_order": {"agree": 0, "disagree": 2, "too_close_to_tell": 1}, "mean_difference": 0.04, "mean_absolute_difference_as_percent_of_the_mean_size": 3.1, "mean_absolute_difference_in_changes_between_members_as_percent_of_their_mean_size": 140.9}, "r²SCAN-D4 against ωB97M-V": {"on_each_member's_sign": {"agree": 3, "disagree": 0}, "on_each_pair's_order": {"agree": 1, "disagree": 2}, "mean_difference": 0.17, "mean_absolute_difference_as_percent_of_the_mean_size": 6.2, "mean_absolute_difference_in_changes_between_members_as_percent_of_their_mean_size": 281.8}, "B2GP-PLYP-D3(BJ) against ωB97M-V": {"on_each_member's_sign": {"agree": 3, "disagree": 0}, "on_each_pair's_order": {"agree": 2, "disagree": 0, "too_close_to_tell": 1}, "mean_difference": 0.00667, "mean_absolute_difference_as_percent_of_the_mean_size": 1.2, "mean_absolute_difference_in_changes_between_members_as_percent_of_their_mean_size": 40.9}, "CCSD(T) against ωB97M-V": {"on_each_member's_sign": {"agree": 3, "disagree": 0}, "on_each_pair's_order": {"agree": 2, "disagree": 0, "too_close_to_tell": 1}, "mean_difference": 0.0, "mean_absolute_difference_as_percent_of_the_mean_size": 1.7, "mean_absolute_difference_in_changes_between_members_as_percent_of_their_mean_size": 72.7}}}, {"quantity": "the threshold at 0 K of dissociative ionisation, in eV", "methods_and_checks": ["A threshold is the least energy that an electron has to bring for the parts at rest, with no barrier or resonance calculated, and a negative one means that the step gives out energy. Single points in PySCF, in a triple-zeta basis with diffuse functions (quadruple zeta for CCSD(T)), on ωB97X-D3(BJ) structures, with a shared spin–orbit shift and, unless the value is vertical, zero-point energy. A member may never have been made. Each ion has the lowest form that any start reached. Other isomers weren't searched for, and may lie lower. The check that follows covers only the members that are marked as within it. On 16 measured thresholds of dissociative ionisation (of halomethanes, three hydrides and three carbonyls), ωB97M-V is off by a mean of 0.25 eV (2.1%), which passes the limit of 3% that was set beforehand, as do its trends."], "members": [{"member": "e⁻ + HfF(NMe2) → Hf(NMe2)⁺ + F + 2 e⁻", "note": "In the reference determinant of CCSD(T), Hf(NMe2)⁺ is a mixture of spins (⟨S²⟩ is 0.42, against 0.00 for a pure singlet), which makes CCSD(T) less sure.", "ωB97M-V": 12.71, "PBE0-D3(BJ)": 12.59, "r²SCAN-D4": 12.61, "B2GP-PLYP-D3(BJ)": 12.67, "CCSD(T)": 12.84}, {"member": "e⁻ + HfF2(NMe2) → HfF(NMe2)⁺ + F + 2 e⁻", "ωB97M-V": 13.28, "PBE0-D3(BJ)": 13.11, "r²SCAN-D4": 13.31, "B2GP-PLYP-D3(BJ)": 13.19, "CCSD(T)": 13.3}, {"member": "e⁻ + HfF3(NMe2) → HfF2(NMe2)⁺ + F + 2 e⁻", "ωB97M-V": 13.71, "PBE0-D3(BJ)": 13.55, "r²SCAN-D4": 13.69, "B2GP-PLYP-D3(BJ)": 13.68, "CCSD(T)": 13.72}], "agreement": {"margin": 0.05, "all methods": {"on_each_member's_sign": {"agree": 3, "disagree": 0}, "on_each_pair's_order": {"agree": 3, "disagree": 0}}, "PBE0-D3(BJ) against ωB97M-V": {"on_each_member's_sign": {"agree": 3, "disagree": 0}, "on_each_pair's_order": {"agree": 3, "disagree": 0}, "mean_difference": -0.15, "mean_absolute_difference_as_percent_of_the_mean_size": 1.1, "mean_absolute_difference_in_changes_between_members_as_percent_of_their_mean_size": 5.0}, "r²SCAN-D4 against ωB97M-V": {"on_each_member's_sign": {"agree": 3, "disagree": 0}, "on_each_pair's_order": {"agree": 3, "disagree": 0}, "mean_difference": -0.03, "mean_absolute_difference_as_percent_of_the_mean_size": 0.4, "mean_absolute_difference_in_changes_between_members_as_percent_of_their_mean_size": 13.0}, "B2GP-PLYP-D3(BJ) against ωB97M-V": {"on_each_member's_sign": {"agree": 3, "disagree": 0}, "on_each_pair's_order": {"agree": 3, "disagree": 0}, "mean_difference": -0.0533, "mean_absolute_difference_as_percent_of_the_mean_size": 0.4, "mean_absolute_difference_in_changes_between_members_as_percent_of_their_mean_size": 6.0}, "CCSD(T) against ωB97M-V": {"on_each_member's_sign": {"agree": 3, "disagree": 0}, "on_each_pair's_order": {"agree": 3, "disagree": 0}, "mean_difference": 0.0533, "mean_absolute_difference_as_percent_of_the_mean_size": 0.4, "mean_absolute_difference_in_changes_between_members_as_percent_of_their_mean_size": 12.0}}}, {"quantity": "the threshold at 0 K of dissociative attachment, with the electron on what remains, in eV", "methods_and_checks": ["A threshold is the least energy that an electron has to bring for the parts at rest, with no barrier or resonance calculated, and a negative one means that the step gives out energy. Single points in PySCF, in a triple-zeta basis with diffuse functions (quadruple zeta for CCSD(T)), on ωB97X-D3(BJ) structures, with a shared spin–orbit shift and, unless the value is vertical, zero-point energy. A member may never have been made. Each ion has the lowest form that any start reached. Other isomers weren't searched for, and may lie lower. Thresholds of attachment aren't checked against measurements."], "members": [{"member": "e⁻ + HfF2(NMe2) → HfF(NMe2)⁻ + F", "ωB97M-V": 6.37, "PBE0-D3(BJ)": 6.33, "r²SCAN-D4": 6.59, "B2GP-PLYP-D3(BJ)": 6.42, "CCSD(T)": 6.32}, {"member": "e⁻ + HfF3(NMe2) → HfF2(NMe2)⁻ + F", "ωB97M-V": 6.17, "PBE0-D3(BJ)": 6.06, "r²SCAN-D4": 6.26, "B2GP-PLYP-D3(BJ)": 6.13, "CCSD(T)": 6.03}], "agreement": {"margin": 0.05, "all methods": {"on_each_member's_sign": {"agree": 2, "disagree": 0}, "on_each_pair's_order": {"agree": 1, "disagree": 0}}, "PBE0-D3(BJ) against ωB97M-V": {"on_each_member's_sign": {"agree": 2, "disagree": 0}, "on_each_pair's_order": {"agree": 1, "disagree": 0}, "mean_difference": -0.075, "mean_absolute_difference_as_percent_of_the_mean_size": 1.2, "mean_absolute_difference_in_changes_between_members_as_percent_of_their_mean_size": 35.0}, "r²SCAN-D4 against ωB97M-V": {"on_each_member's_sign": {"agree": 2, "disagree": 0}, "on_each_pair's_order": {"agree": 1, "disagree": 0}, "mean_difference": 0.155, "mean_absolute_difference_as_percent_of_the_mean_size": 2.5, "mean_absolute_difference_in_changes_between_members_as_percent_of_their_mean_size": 65.0}, "B2GP-PLYP-D3(BJ) against ωB97M-V": {"on_each_member's_sign": {"agree": 2, "disagree": 0}, "on_each_pair's_order": {"agree": 1, "disagree": 0}, "mean_difference": 0.005, "mean_absolute_difference_as_percent_of_the_mean_size": 0.7, "mean_absolute_difference_in_changes_between_members_as_percent_of_their_mean_size": 45.0}, "CCSD(T) against ωB97M-V": {"on_each_member's_sign": {"agree": 2, "disagree": 0}, "on_each_pair's_order": {"agree": 1, "disagree": 0}, "mean_difference": -0.095, "mean_absolute_difference_as_percent_of_the_mean_size": 1.5, "mean_absolute_difference_in_changes_between_members_as_percent_of_their_mean_size": 45.0}}}]}